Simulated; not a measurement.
{"formula": "KNaIrBr6", "space_group": "P312", "property": "Mössbauer parameters", "of": {"nucleus": "193Ir"}, "method": {"name": "r²SCAN+rVV10", "program": "dft", "known_error": "These runs use the DFT code's usual PAW data, as the ground state did."}, "notes": ["The hyperfine field rests on the calculated magnetic order, leaves out its orbital and dipolar parts, which can be as large, and isn't given as a value. It has hardly been tested at this nucleus, and may be several times off.", "Spin–orbit coupling is left out, which can move the gradients at and beside Ir. In our tests it moved some heavy elements' by next to nothing, and Bi's in Bi₂Se₃ by over half.", "The gradients are those of the magnetic state, whose order, uneven filling of the orbitals or slight distortion can give a site a gradient or an asymmetry that the structure's symmetry forbids.", "The gradient at Ir depends on how its open d shell is filled, which spin–orbit coupling, left out here, can change. In our tests on four salts of Fe with nearly degenerate d orbitals, the splittings were mostly 1.6 to 3 times too large.", "The remaining notes are on the crystal's structure and ground state.", "Without a U, r²SCAN+rVV10 can turn an insulating oxide or halide with moments into a metal.", "The magnetic orders were compared without spin–orbit coupling, which is strong on Ir, and can change which is lowest.", "r²SCAN+rVV10 can give a metal moments that are too large, or that the real one lacks, and can choose the wrong order."], "caution": "The crystal's structure or ground state is in some doubt; see the notes after the results.", "structure": {"cell": {"a": 7.13, "c": 6.494}, "sites": [["K", "1a", 0, 0, 0], ["Na", "1d", "1/3", "2/3", 0.5], ["Ir", "1f", "2/3", "1/3", 0.5], ["Br", "6l", 0.3894, 0.0445, 0.7214]], "relaxed_in": "r²SCAN+rVV10", "starting_structure": "a calculated one from the Alexandria database"}, "values": {"sites": {"Ir": {"isomer_shift_mm_per_s": -1.3, "quadrupole_splitting_mm_per_s": 2.7, "Vzz_1e21_V_per_m2": 17.5, "asymmetry": 0, "Vzz_axis": "along c", "contact_hyperfine_field_T": null}}}, "ground_state": {"method": "r²SCAN+rVV10", "program": "dft", "energy_above_hull_meV_per_atom": 90, "magnetic_order": "ferromagnetic", "kind_of_order_is_decided_in_this_method": false}, "notes_on_the_results": {"notes": ["The parameters are for atoms at rest. Velocities are for the γ ray of 73 keV. The splitting has the sign of eQVzz, for the ground level's tabulated quadrupole moment Q of +751 mb (Stone, IAEA, INDC(NDS)-0833, 2021).", "At Ir the calculation gives a contact hyperfine field of −14.3 T, counted as positive along the crystal's net spin moment.", "By Löwdin's projections in the DFT code, Ir's d orbitals hold 7.56 electrons, and dxy + dx²−y² − (dxz + dyz)/2 − dz² is +0.23, with z along the axis of Vzz. These counts move charge from anions to cations, so they compare only between sites with like neighbours, and to about 0.03 electron. A positive imbalance makes Vzz more positive, but uneven p orbitals, which aren't counted, often outweigh it.", "The isomer shift is against Ir metal, from the density at the nucleus by a straight line that is fitted to the measured shifts of 7 sites. So few sites make the known error itself unsure, and five of them are complex ions, which we calculated in salts of our own choice.", "The remaining notes are on the crystal's structure and ground state.", "The magnetic order is undecided, since the lowest states are too close to rank with confidence.", "The Ir ions lie on a symmetry axis and, by a rough count from the net moment, may have their d level partly filled. Uniform strains that split it led to no clearly lower state, but no run started from a Jahn–Teller distortion that alternates from ion to ion. So r²SCAN+rVV10 could have missed a gap that needs such a distortion, or an order of the orbitals or charges.", "We don't give the band gap with spin–orbit coupling, which is in doubt."]}, "run_times": {"this_property": ["r²SCAN+rVV10 single point with electric field gradients (9 atoms, 1,872 k-points, spin-polarised): 81 s on 16 vCPUs (Intel Xeon).", "r²SCAN+rVV10 single point with electric field gradients on a coarser k-mesh as a check (9 atoms, 768 k-points, spin-polarised): 4.7 min on 4 vCPUs (Intel Xeon).", "r²SCAN+rVV10 single point (9 atoms, 384 k-points, spin-polarised): 36 s on 16 vCPUs (Intel Xeon).", "Together these used 50 vCPU-minutes."]}}